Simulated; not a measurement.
{"formula": "YBi2", "space_group": "Pnma", "property": "Bader charges", "method": {"name": "r²SCAN+rVV10, with Bader's analysis of the density", "program": "our DFT code", "known_error": "In our tests on over 100 crystals, our DFT code's and VASP's mean charges of an element differed by 0.01 e in the median, and by about 0.3 e at most, in perchlorates, where our DFT code's match a calculation with all the electrons."}, "notes": ["Sites are numbered by element in the order of the structure's list, and are given only where an element's atoms differ by 0.05 e or more.", "A Bader charge is not an oxidation state: in a salt it's usually smaller, and in an alloy it also counts how the atoms share the space.", "Our own script averages the atoms' charges, and gives any maximum of the density on a bond between two like atoms of a non-metal or metalloid to those atoms.", "Electrons between the atoms, as in an electride, count as an atom's unless the density has a maximum there.", "The values leave out spin–orbit coupling."], "structure": {"cell": {"a": 7.748, "b": 4.279, "c": 10.809}, "sites": [["Y", "4c", 0.219, 0.25, 0.1499], ["Bi", "4c", 0.0909, 0.25, 0.8262], ["Bi", "4c", 0.1332, 0.25, 0.4463]], "relaxed_in": "r²SCAN+rVV10", "starting_structure": "a calculated one from the Alexandria database"}, "values": {"mean_charges_e": {"Y": 1.6, "Bi": -0.8}, "charges_of_unlike_sites_e": {"Bi1": -1.01, "Bi2": -0.6}, "mean_basin_volumes_Å3": {"Y": 17.5, "Bi": 36.0}}, "ground_state": {"method": "r²SCAN+rVV10", "program": "our DFT code", "energy_above_hull_meV_per_atom": 80, "magnetic_order": "none"}, "run_times": {"this_property": ["Our DFT code, r²SCAN+rVV10 single point with Bader charges (12 atoms, 270 k-points): 14 s on 16 vCPUs (AMD EPYC)."]}}